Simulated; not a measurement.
{"material": "amorphous Ge₆₁Al₃₃Ti₆ oxide", "family": "optical oxide films and glasses", "design": {"base": "Ge", "second": "Al", "second_percent": 33, "third": "Ti", "third_percent": 6, "fourth": null, "fourth_percent": 0}, "nominal_atomic_percent": {"Al": 11.64, "Ge": 21.52, "O": 64.73, "Ti": 2.12}, "method": "One cell of this glass, which learned potentials quenched from the melt and DFT then relaxed. One cell's values scatter about the glass's. Springs kept the hot anions from pairing. So fast a quench leaves more disorder than a real glass has, and the composition may really crystallise or unmix. VASP then calculated the cells in r²SCAN+rVV10 at one k-point, without spin. A cell counts as relaxed if no force is over 0.15 eV/Å. A learned potential proposes how the ions follow a strain or a field, and directions in which it slides are pinned. That can leave one cell's modulus a fifth too high. The moduli are Voigt's averages, an upper bound. Neighbours are counted within 1.32 times the cation's usual distance to its three nearest anions, and their means are over the cations. The mean bond length averages each kind of bond's median. The formation energy is from the elements' crystals and molecules, whose runs had their own cutoff and k-meshes, with no correction. The electrons' responses are plain r²SCAN's. The spectrum is of independent electrons on a finer mesh, with the empty bands raised by HSE06's shift. Tauc's line is fitted where α is 30,000 to 200,000 per cm, and no gap is given where it ends well below the cells' lowest transitions. The index is at 633 nm, from ε∞ in a finite field, with that spectrum's dispersion.", "check_against_measurements": {"summary": "Against measurements on dense films and bulk glasses of oxides and oxynitrides, this method's mean error, and its root-mean-square error in a change, were: density 1% low and 5% (45 cases); Young's modulus 18% low and 21% (29 cases); index 1% high and 3% (34 cases); dielectric constant κ 3% low and 37% (76 cases); Tauc gap 13% low and 23% (31 cases, and 1 with no value). Over amorphous materials of all sorts, they were 1% high and 2% for 50 bond lengths, and 1% high and 13% for 53 coordination numbers. No formation energy or thermal conductivity was compared.", "properties": {"density": {"bar": "met", "least_change_taken_as_resolved": "12%"}, "Young's modulus": {"bar": "missed, with an error in a change of 21% (23% among films), against a bar of 11% and 64% for predicting no change", "least_change_taken_as_resolved": "26%"}, "refractive index": {"bar": "missed, with an error in a change of 4.1% among films, against a bar of 3.5% and 19% for predicting no change", "least_change_taken_as_resolved": "7%"}, "dielectric constant κ": {"bar": "missed, with an error in a change of 37% (45% among films), against a bar of 15% and 90% for predicting no change", "least_change_taken_as_resolved": "57%"}, "Tauc gap": {"bar": "missed, with an error in a change of 23%, against a bar of 9% and 39% for predicting no change", "least_change_taken_as_resolved": "26%"}, "mean bond length": {"bar": "missed, with an error in a change of 2.7% among films, against a bar of 2% and 22% for predicting no change", "least_change_taken_as_resolved": "4%"}, "mean coordination number": {"bar": "missed, with an error in a change of 13% (15% among films), against a bar of 10% and 69% for predicting no change", "least_change_taken_as_resolved": "17%"}}}, "atoms_in_the_cell": {"Al": 12, "Ge": 22, "O": 66, "Ti": 2}, "density_g_per_cm3": 3.715, "youngs_modulus_gpa": 60.902, "mean_coordination": 4.389, "mean_bond_length_angstrom": 1.788, "formation_energy_ev_per_atom": -2.214, "static_dielectric_constant": 7.716, "refractive_index": 1.706, "tauc_gap_ev": 4.763, "bulk_modulus_gpa": 41.119, "shear_modulus_gpa": 24.3, "electronic_dielectric_constant": 2.845, "hse06_gap_between_levels_at_gamma_ev": 3.702, "failures": [], "structure_from_the_learned_potential": {"cubic_cell_side_angstrom": 11.148, "positions_angstrom": {"Al": [[4.535, 10.255, 8.792], [9.634, 9.25, 4.783], [11.02, 3.404, 9.841], [4.205, 2.349, 7.886], [2.764, 8.978, 6.991], [5.088, 7.666, 9.014], [8.25, 3.479, 9.072], [9.788, 8.192, 1.732], [5.464, 8.624, 0.738], [4.068, 6.183, 0.499], [1.962, 0.42, 8.912], [3.654, 7.762, 4.235]], "Ge": [[6.978, 2.743, 6.474], [0.421, 6.972, 3.488], [5.722, 3.734, 1.316], [7.708, 0.585, 4.164], [6.022, 1.808, 10.393], [10.483, 10.385, 7.522], [1.261, 3.327, 7.132], [6.571, 6.099, 4.702], [1.248, 1.822, 0.65], [2.041, 2.595, 4.256], [0.859, 8.422, 9.355], [2.027, 8.118, 1.314], [1.312, 4.638, 1.756], [1.009, 10.952, 5.132], [7.795, 6.011, 7.564], [9.988, 6.209, 9.185], [7.386, 6.229, 1.607], [7.523, 0.257, 8.552], [10.132, 0.062, 2.399], [3.164, 10.819, 0.74], [1.94, 6.115, 5.943], [5.519, 10.056, 2.986]], "O": [[0.184, 0.491, 6.575], [0.869, 3.114, 5.432], [9.991, 7.963, 3.577], [2.43, 5.799, 1.136], [7.291, 4.479, 1.349], [1.044, 1.554, 10.058], [7.299, 6.854, 6.063], [0.069, 5.195, 9.776], [8.388, 5.364, 9.372], [8.774, 1.039, 2.855], [6.572, 3.426, 9.803], [7.251, 0.603, 10.27], [0.807, 3.54, 0.4], [5.926, 6.775, 0.757], [6.053, 0.44, 3.608], [8.738, 7.059, 0.967], [0.128, 5.34, 2.811], [0.553, 10.22, 8.872], [4.674, 4.488, 0.096], [1.917, 9.581, 5.518], [1.961, 9.894, 1.587], [0.441, 6.647, 5.231], [1.885, 4.991, 7.265], [8.146, 10.15, 4.737], [3.12, 10.683, 10.138], [6.556, 8.949, 2.127], [2.87, 1.36, 1.076], [5.417, 8.986, 10.147], [5.759, 2.041, 0.952], [10.774, 10.51, 3.997], [4.734, 4.157, 2.659], [0.32, 7.631, 1.638], [1.861, 0.876, 4.081], [3.839, 7.846, 1.208], [4.945, 6.507, 4.155], [4.398, 9.309, 4.038], [1.892, 3.227, 2.634], [1.935, 8.148, 10.66], [3.123, 7.441, 5.915], [5.401, 2.143, 6.672], [2.723, 5.225, 4.596], [0.062, 1.195, 1.716], [4.674, 1.431, 9.347], [7.617, 6.316, 3.35], [1.566, 7.957, 7.865], [4.307, 8.667, 7.883], [11.038, 3.115, 8.091], [7.686, 4.191, 7.328], [2.145, 7.623, 3.216], [9.043, 10.605, 8.436], [4.767, 10.386, 1.303], [3.038, 10.706, 7.754], [9.465, 6.562, 7.51], [9.418, 2.904, 10.164], [7.861, 2.013, 5.174], [6.231, 6.385, 8.452], [4.183, 6.417, 9.869], [2.447, 2.106, 7.77], [10.386, 7.855, 9.724], [7.833, 1.922, 7.935], [3.666, 2.806, 4.858], [9.675, 9.878, 1.441], [6.104, 10.652, 7.982], [4.349, 4.07, 8.278], [10.254, 9.124, 6.383], [6.098, 4.423, 5.185]], "Ti": [[4.354, 4.408, 4.381], [5.288, 4.915, 9.416]]}}, "structure_relaxed_by_dft": {"cubic_cell_side_angstrom": 11.116, "positions_angstrom": {"Al": [[4.52, 10.24, 8.756], [9.586, 9.222, 4.756], [10.989, 3.387, 9.829], [4.184, 2.326, 7.839], [2.758, 8.959, 6.965], [5.071, 7.648, 8.992], [8.225, 3.461, 9.053], [9.753, 8.164, 1.691], [5.464, 8.595, 0.741], [4.054, 6.162, 0.5], [1.955, 0.434, 8.871], [3.644, 7.74, 4.231]], "Ge": [[6.954, 2.785, 6.43], [0.396, 6.956, 3.477], [5.692, 3.7, 1.32], [7.691, 0.615, 4.146], [5.999, 1.778, 10.364], [10.458, 10.353, 7.49], [1.226, 3.314, 7.114], [6.573, 6.079, 4.694], [1.263, 1.823, 0.651], [2.026, 2.592, 4.244], [0.866, 8.411, 9.345], [2.032, 8.091, 1.332], [1.297, 4.632, 1.757], [1.007, 10.911, 5.096], [7.791, 6.011, 7.566], [9.964, 6.205, 9.219], [7.379, 6.176, 1.585], [7.5, 0.258, 8.508], [10.101, 0.062, 2.363], [3.164, 10.785, 0.733], [1.913, 6.107, 5.937], [5.525, 10.032, 2.982]], "O": [[0.191, 0.495, 6.545], [0.837, 3.107, 5.408], [9.93, 7.942, 3.547], [2.422, 5.795, 1.145], [7.275, 4.422, 1.343], [1.048, 1.566, 10.023], [7.312, 6.842, 6.049], [0.087, 5.183, 9.777], [8.362, 5.354, 9.376], [8.743, 1.046, 2.817], [6.539, 3.408, 9.781], [7.236, 0.58, 10.24], [0.811, 3.538, 0.401], [5.912, 6.739, 0.748], [6.031, 0.467, 3.59], [8.729, 7.002, 0.929], [0.106, 5.314, 2.816], [0.555, 10.207, 8.852], [4.644, 4.464, 0.095], [1.92, 9.542, 5.486], [1.952, 9.875, 1.591], [0.414, 6.643, 5.226], [1.875, 4.971, 7.252], [8.108, 10.138, 4.723], [3.112, 10.651, 10.095], [6.569, 8.919, 2.124], [2.89, 1.365, 1.069], [5.41, 8.96, 10.121], [5.714, 2.005, 0.955], [10.731, 10.476, 3.97], [4.725, 4.152, 2.671], [0.316, 7.603, 1.631], [1.86, 0.873, 4.049], [3.846, 7.823, 1.219], [4.936, 6.48, 4.175], [4.401, 9.277, 4.027], [1.913, 3.223, 2.62], [1.958, 8.137, 10.639], [3.116, 7.414, 5.91], [5.398, 2.124, 6.644], [2.698, 5.211, 4.582], [0.068, 1.216, 1.718], [4.656, 1.404, 9.3], [7.607, 6.277, 3.331], [1.549, 7.941, 7.841], [4.286, 8.643, 7.864], [10.963, 3.116, 8.071], [7.68, 4.196, 7.326], [2.134, 7.604, 3.219], [9.017, 10.559, 8.406], [4.768, 10.346, 1.298], [3.03, 10.69, 7.709], [9.466, 6.573, 7.533], [9.385, 2.893, 10.154], [7.862, 2.048, 5.143], [6.207, 6.37, 8.433], [4.166, 6.391, 9.839], [2.421, 2.097, 7.751], [10.361, 7.856, 9.763], [7.804, 1.928, 7.908], [3.644, 2.802, 4.881], [9.66, 9.85, 1.388], [6.09, 10.6, 7.94], [4.338, 4.049, 8.231], [10.227, 9.092, 6.348], [6.096, 4.395, 5.2]], "Ti": [[4.334, 4.4, 4.393], [5.269, 4.889, 9.383]]}}, "run_times": ["melt and quench on the learned potential PET-MAD-S 1.6 (with VASP's single points, to correct its pressure), 6 runs (102 atoms): 7,479 to 16,207 s each on 4 vCPUs (AMD EPYC).", "r²SCAN+rVV10 relaxation in VASP, 6 runs (102 atoms): 434 to 2,435 s each on 16 vCPUs (AMD EPYC, Intel Xeon).", "r²SCAN response to a field in VASP, 4 runs (102 atoms): 2,244 to 3,577 s each on 16 vCPUs (AMD EPYC).", "r²SCAN response to a field in VASP (again, by damped steps, as the Born charges had missed their sum rule), 2 runs (102 atoms): 2,598 to 3,592 s each on 16 vCPUs (AMD EPYC, Intel Xeon).", "r²SCAN+rVV10 force constants in VASP, 4 runs (102 atoms): 838 to 1,470 s each on 16 vCPUs (AMD EPYC, Intel Xeon).", "r²SCAN+rVV10 elastic constants in VASP, 6 runs (102 atoms): 1,617 to 2,805 s each on 16 vCPUs (AMD EPYC, Intel Xeon).", "HSE06 levels in VASP, 4 runs (102 atoms): 234 to 455 s each on 16 vCPUs (AMD EPYC, Intel Xeon).", "r²SCAN optical spectrum in VASP, 4 runs (102 atoms): 856 to 1,177 s each on 16 vCPUs (AMD EPYC)."]}